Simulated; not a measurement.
{"formula": "PdPt2In2", "space_group": "C2/c", "property": "relaxed structure and formation energy", "method": {"name": "r²SCAN", "program": "our DFT code", "known_error": "On alloys and other crystals with few anions or none in our tests, it missed measured formation enthalpies by 0.05 eV per atom and volumes by 1.5% on average. Its competing phases and elements may have used any of our builds. Put on one zero, their energies agreed within 0.13 meV per atom in nine of ten, but about one magnetic run in fifty ended in another state."}, "notes": ["A learned potential took the relaxation's first steps, and DFT finished it. No distortion of lower symmetry was looked for, except any that an order of spins or orbitals brings, so the crystal may be unstable against one.", "The values with spin–orbit coupling rest on a further run, with no atom moved. All the others leave it out. In our tests on six compounds, our DFT code and VASP differed by 0.01 eV per atom on average in the coupling's effect on the formation energy.", "The hull is built from a list of measured and predicted phases of these elements, in the same method. Most of those were relaxed by a learned potential and then loosely by DFT, which in a few left the potential's cell as it was.", "In our tests the cohesive energies of 22 transition metals missed by 0.4 eV per atom on average, and a compound carries its elements' errors in proportion.", "The states at the Fermi level are averaged over about 0.1 eV.", "The formation energy is relative to fcc Pd (ferromagnetic in r²SCAN, unlike the real metal; the moments lower that metal by about 10 meV per Pd atom), fcc Pt and tetragonal In.", "Our list of phases has no other structure of this formula, so none was compared."], "values": {"formation_energy_eV_per_atom": -0.491, "energy_above_hull_meV_per_atom": 96, "cohesive_energy_eV_per_atom": 4.54, "band_gap_eV": 0.0, "states_at_fermi_level_per_eV_per_atom": 0.33, "unenhanced_sommerfeld_coefficient_mJ_per_K2_per_mol_of_atoms": 0.78, "density_g_per_cm3": 14.05, "volume_Å3_per_atom": 17.17, "magnetic_order": "none", "formation_energy_with_spin_orbit_eV_per_atom": -0.463, "band_gap_with_spin_orbit_eV": 0.0, "states_at_fermi_level_with_spin_orbit_per_eV_per_atom": 0.34, "dimensions_of_bonding": 3, "is_polar": false, "nearest_neighbours_Å": {"Pd–In": 2.74, "Pt–Pt": 2.75}, "neighbours": {"Pd": "6 In (2 at 2.74, 2 at 2.75 and 2 at 3.04 Å) and 6 Pt (2 at 2.84, 2 at 2.93 and 2 at 3.17 Å) [anticuboctahedron]", "Pt": "3 Pt (1 at 2.75, 1 at 2.84 and 1 at 3.09 Å), 6 In at 2.78 to 2.96 Å and 3 Pd (1 at 2.84, 1 at 2.93 and 1 at 3.17 Å) [anticuboctahedron]", "In": "3 Pd (1 at 2.74, 1 at 2.75 and 1 at 3.04 Å), 6 Pt at 2.78 to 2.96 Å and 3 In (2 at 3.05 and 1 at 3.24 Å)"}, "lowest_mixture_of_other_formulas": [{"formula": "Pt3In2", "space_group": "P6_3/mmc", "share_of_atoms": 0.5, "formation_energy_eV_per_atom": -0.583, "structure_is_from": "the Materials Project"}, {"formula": "Pd2In", "space_group": "Pnma", "share_of_atoms": 0.3, "formation_energy_eV_per_atom": -0.566, "structure_is_from": "the Materials Project"}, {"formula": "PtIn", "space_group": "P6_3/mmc", "share_of_atoms": 0.2, "formation_energy_eV_per_atom": -0.626, "structure_is_from": "OQMD"}], "energy_above_that_mixture_meV_per_atom": 96}, "structure": {"cell": {"a": 9.726, "b": 5.159, "c": 7.528, "beta": 114.63}, "sites": [["Pd", "4e", 0, 0.1768, 0.25], ["Pt", "8f", 0.113, 0.3606, 0.9671], ["In", "8f", 0.1768, 0.1472, 0.6445]], "relaxed_in": "r²SCAN", "before_relaxation": {"source": "a calculated one from the Alexandria database", "space_group": "C2/c", "cell": {"a": 9.77, "b": 5.225, "c": 7.606, "beta": 115.15}, "sites": [["Pd", "4e", 0, 0.1737, 0.25], ["Pt", "8f", 0.1113, 0.3602, 0.9634], ["In", "8f", 0.1791, 0.1472, 0.6451]]}}, "notes_on_the_results": {"notes": ["No lower state came from starting with parallel or opposed spins."]}, "run_times": {"relaxation_and_ground_state": ["The learned potential PET-MAD, first guess at the structure, which DFT may not use (10 atoms): 13 s on 4 vCPUs (AMD EPYC).", "Our DFT code, r²SCAN single point, 4 runs (10 atoms): from 8 s (200 k-points, light settings) to 15 s (192 k-points, light settings) on 4 vCPUs, summing to 42 s.", "Our DFT code, r²SCAN single point, 9 runs: from 4 s (10 atoms, 200 k-points, spin-polarised, light settings) to 42 s (20 atoms, 96 k-points, spin-polarised, light settings) on 16 vCPUs, summing to 2.8 min.", "Our DFT code, r²SCAN relaxation, 2 runs (10 atoms, 5 steps): 7 s (240 k-points) and 41 s (540 k-points) on 16 vCPUs.", "Our DFT code, r²SCAN single point with band energies (10 atoms, 240 k-points, bands at 399 k-points): 12 s on 16 vCPUs (AMD EPYC).", "Our DFT code, r²SCAN single point with density of states (10 atoms, 108 k-points, 864-point k-mesh for the density of states): 8 s on 16 vCPUs (AMD EPYC).", "Our DFT code, r²SCAN+SOC single point with density of states (10 atoms, 108 k-points, 864-point k-mesh for the density of states): 22 s on 16 vCPUs (AMD EPYC).", "Together these used 73 vCPU-minutes."]}}